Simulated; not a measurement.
{"formula": "TmAlSi", "space_group": "Cmcm", "property": "optical response and colour of a metal", "method": {"name": "r²SCAN", "program": "our DFT code", "known_error": "In our tests on 21 metals, its reflectance near 633 nm missed the measured one by 4 percentage points in the median, but by 19 to 28 in copper, TiN and AuAl₂, and in an earlier test by 38 in VN."}, "notes": ["The spectrum is that of independent particles, without local fields or spin–orbit coupling. The free electrons' damping isn't calculated, but taken as 0.1 eV. The transitions between bands are smeared by 0.1 eV, and their lifetimes, which would smooth peaks and dips, are left out.", "A reflectance is a flat surface's at normal incidence, and the colour is that of its mirror reflection in daylight. They and ε are means over polarisations. The film is free-standing and has that mean ε, and the sunlight is AM1.5G. The sphere is far smaller than the wavelength, and a value for a range is a mean over photon energy. The dip is the lowest clear local minimum from 390 to 750 nm, and its place is only rough.", "The 4f electrons of Tm are held in the core, so every transition from or to them is missing.", "The lowest plasmon is taken as the first energy at which ε₁ rises through zero with an ε₂ under 2, or under 5 if that zero is sharp. The strongest peak of energy loss can lie far higher. Over 8 eV ε₁ often grazes zero, so the plasmon can be many eV wide, and another zero could have counted. Its energy hasn't been tested against measurement.", "The remaining notes are on the crystal's structure and ground state.", "Tm is calculated as trivalent, with its 4f electrons held in the core, so their moment and levels are left out. Its PAW file is pslibrary's, regenerated with an added f projector that was set by agreement with VASP."], "caution": "The crystal's structure or ground state is in some doubt; see the notes after the results.", "values": {"unscreened_plasma_energy_of_free_electrons_eV": 4.46, "least_unscreened_plasma_energy_over_polarisations_eV": 3.3, "polarisation_of_plasmon_and_onset": "along a", "lowest_plasmon_eV": 15.97, "interband_onset_eV": null, "reflectance_percent": {"450 nm": 53, "550 nm": 52, "633 nm": 55, "650 nm": 55}, "permittivity_at_633_nm": {"ε1": 5.0, "ε2": 24}, "dip_in_reflectance": {"wavelength_nm": 540, "reflectance_percent": 52}, "interband_ε2": {"0.5 eV": 18, "0.75 eV": 19, "1 eV": 28, "1.25 eV": 26, "1.5 eV": 25, "2 eV": 23, "3 eV": 21, "5 eV": 10}, "colour_CIELAB": {"L*": 78, "a*": 2, "b*": -1, "C*": 2}, "sunlight_absorbed_by_an_opaque_piece_percent": 45, "daylight_through_a_10_nm_film_percent": 21, "width_of_hyperbolic_range_eV": 0.0, "absorption_of_a_small_sphere_in_water_um2_per_um3": {"400 to 700 nm": 11, "700 to 1350 nm": 4.3}, "mean_interband_ε2_from_800_to_2500_nm": 24}, "structure": {"cell": {"a": 3.958, "b": 10.12, "c": 5.627}, "sites": [["Tm", "4c", 0, 0.3051, 0.25], ["Al", "4a", 0, 0, 0], ["Si", "4c", 0, 0.6007, 0.25]], "relaxed_in": "r²SCAN", "starting_structure": "a calculated one from the Materials Project"}, "ground_state": {"method": "r²SCAN", "program": "our DFT code", "energy_above_hull_meV_per_atom": 0, "magnetic_order_without_4f_moments": "none"}, "notes_on_the_results": {"notes": ["The free electrons' plasma energy is 4.46 eV (5.3 along a, 3.3 along b and 4.5 along c). The plasmon is given for light polarised along a, where the crystal conducts best. That polarisation's ε₁ first rises through zero at 0.88 eV, but with an ε₂ of 33 that is too damped to count as a plasmon. The lowest zero that is sharp, or has little loss, is the plasmon at 15.97 eV.", "Up to 8 eV, the mean ε₂ of the transitions between bands has a local peak of 28 at 1.1 eV. For light polarised along a, the ε₂ of the transitions between bands is already over 1 at 0.3 eV, the lowest energy that is looked at, so no onset is given. A clear window, in which it stays under 1 just above the plasmon, is looked for only where the plasmon lies under 5 eV.", "At 633 nm, by axis, ε is −4.7 + 23i along a, 10 + 20i along b and 9.7 + 29i along c. Depending on the polarisation, it reflects 60% along a, 49% along b and 56% along c, a contrast of 12 points by the unrounded values.", "The absorption of a small sphere of it in water has no strong, clear peak between 0.5 and 5 eV, but rises to 48 μm² per μm³ by 5 eV. The sphere's plasmon needs ε₁ near −3.5 and a small ε₂.", "From 1.61 eV to 3.34 eV, ε₁ is negative for one polarisation and positive for another, and that is the widest of several such stretches. But to count as hyperbolic it has to be larger in size than ε₂ in both, and no such range is 0.05 eV wide. Within that stretch it comes nearest at 2.94 eV, where ε is 0.77 + 19i along a, 5.1 + 24i along b and −4.7 + 22i along c.", "The remaining notes are on the crystal's structure and ground state.", "Learned potentials relaxed some other structures of this formula and put them higher, and DFT didn't calculate them, so one may still be lower."]}, "run_times": {"this_property": ["Our DFT code, r²SCAN single point with independent-particle optics (6 atoms, 600 k-points, 44 empty bands): 4.6 min on 4 vCPUs (AMD EPYC)."]}}